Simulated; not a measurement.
{"formula": "C2H12F5N6Sb", "space_group": "C2/m", "property": "band gap", "method": {"name": "HSE06, without phonons or spin–orbit coupling, but for the values that name the coupling", "program": "dft", "known_error": "In our tests on crystals of molecules or rare-gas atoms, HSE06's gap was 2 to 4.6 eV narrower than our G₀W₀'s and 3.8 narrower than one measured band gap, though 0.3 above one edge of absorption."}, "notes": ["HSE06's band edges were sought on its k-mesh, at points where the ground state's bands lie at or near their edges, and where its own levels pointed to a narrower gap. So a place that symmetry doesn't fix is usually taken from those bands, and is only rough.", "The change that spin–orbit coupling makes to the gap is from HSE06 made self-consistent with it.", "Coordinates of k are in the reciprocal axes of the conventional cell."], "structure": {"cell": {"a": 15.875, "b": 8.418, "c": 9.466, "beta": 124.34}, "sites": [["Sb", "4i", 0.1542, 0, 0.1245], ["C", "4i", 0.1858, 0, 0.6452], ["C", "4i", 0.4905, 0, 0.1966], ["N", "4i", 0.2141, 0, 0.8078], ["N", "4i", 0.4209, 0, 0.7875], ["N", "8j", 0.0537, 0.3626, 0.8119], ["N", "8j", 0.171, 0.1372, 0.5647], ["H", "8j", 0.0177, 0.2615, 0.8068], ["H", "8j", 0.1127, 0.3947, 0.2226], ["H", "8j", 0.1219, 0.3586, 0.8257], ["H", "8j", 0.155, 0.1394, 0.4445], ["H", "8j", 0.1876, 0.2403, 0.6302], ["H", "8j", 0.2339, 0.1045, 0.872], ["F", "4i", 0.2627, 0, 0.3677], ["F", "8j", 0.1017, 0.1714, 0.2174], ["F", "8j", 0.2543, 0.1686, 0.1347]], "relaxed_in": "r²SCAN+rVV10", "starting_structure": "a measured one from the Crystallography Open Database"}, "values": {"band_gap_eV": 6.28, "gap_type": "indirect", "valence_top_at": "near k = (1, 0.37, −0.48)", "conduction_bottom_at": "zone-boundary point k = (0, 0, 0.5)", "least_direct_gap_eV": 6.41, "least_direct_gap_at": "zone-boundary point k = (0, 0, 0.5)", "band_gap_with_spin_orbit_eV": 6.27, "least_direct_gap_with_spin_orbit_eV": 6.4}, "ground_state": {"method": "r²SCAN+rVV10", "program": "dft", "energy_above_hull_meV_per_atom": 7, "band_gap_eV": 5.36, "band_gap_with_spin_orbit_eV": 5.34, "magnetic_order": "none"}, "notes_on_the_results": {"notes": ["The remaining notes are on the crystal's structure and ground state.", "Its volume ends 7% smaller than in the measured structure from which it began. The calculation leaves out thermal and zero-point expansion."]}, "run_times": {"this_property": ["HSE06 single point with band energies, 2 runs (52 atoms): 15 s (2×2×2 k-mesh, bands at 1 k-point) and 51 s (16 k-points, bands at 6 k-points) on 16 vCPUs (Intel Xeon).", "HSE06+SOC single point with band energies (52 atoms, 2×2×2 k-mesh, bands at 1 k-point): 56 s on 32 vCPUs (Intel Xeon).", "Together these used 47 vCPU-minutes."]}}